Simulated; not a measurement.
{"series": "Films of TiN(001) between two crystals of Co(0001)", "what_changes": "the film's thickness", "about": "These values are gathered from the members' own records, and the series may have further members that aren't given here. A pair of members is compared in the methods that have both. The methods disagree on it if two put it in opposite orders, each by more than any stated margin, and it's otherwise too close to tell if one is within that margin. Signs are counted likewise. A percentage is null where the mean size is within the margin. Agreement between methods doesn't show that they're right.", "quantities": [{"quantity": "the specific resistance at 300 K, in fΩ m²", "methods_and_checks": ["Landauer transmission at zero bias between perfect leads, by plane-wave DFT, with every method on one structure. The value is 1/G − (1/G₁ + 1/G₂)/2, where G₁ and G₂ are the ballistic conductances of the two leads alone. In a magnet each spin's resistance is found alone, and the two are combined in parallel. This method missed its lab check. On sharp joins of 27 pairs of elemental metals, the main method differed from the resistances measured in cold, mostly sputtered multilayers by a factor of 1.8 on average, with 16 too high, and several off by over threefold. A magnet counted by a quarter of the sum of its two spins' resistances. Without the 4 pairs that mix most in those samples the mean factor was 1.6. Where two pairs' measurements differ by over 75%, it ordered them rightly 83% of the time. Through a layer of h-BN it was many orders of magnitude under the one measurement, whose transferred sheet may not have been in clean contact. We found no usable measurement for a conducting liner, a residue or a compound's join."], "members": [{"member": "1 atomic plane of TiN(001)"}, {"member": "2 atomic planes of TiN(001)"}, {"member": "4 atomic planes of TiN(001)"}, {"member": "6 atomic planes of TiN(001)"}]}, {"quantity": "the work of adhesion (the least, where several interfaces were parted), in J/m²", "methods_and_checks": ["Plane-wave DFT, at 0 K, with the other methods as single points. Works of adhesion missed our lab check, on 12 similar pairs, nearly all with Cu. Clean cells at 0 K differed from the measurements, most of which were made hot, by 99% of their size on average (10 too high)."], "members": [{"member": "1 atomic plane of TiN(001)"}, {"member": "2 atomic planes of TiN(001)"}, {"member": "4 atomic planes of TiN(001)"}, {"member": "6 atomic planes of TiN(001)"}]}]}